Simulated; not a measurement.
{"subject": "Diffusion of one Mg adatom on monolayer 1T-PtSe₂", "series": ["Adatoms on monolayer 1T-PtSe₂, in which the adatom changes", "Mg adatoms on free-standing monolayers, in which the monolayer changes"], "substrate": "The cell has Pt₁₆Se₃₂ and one adatom, in 14.74 × 14.74 Å at 60°, and is 18.2 Å high. The sheet is free-standing, with no atom held, and its unstrained r²SCAN+rVV10 lattice constant is 3.684 Å. The clean slab was relaxed in each semilocal method, also from one random shake, which found nothing lower by over 0.02 eV.", "method": {"r²SCAN+rVV10": "Plane-wave PAW in the DFT code, with a cutoff of 570 eV (the middle of a smooth one), 2 × 2 k-points centred on Γ, Gaussian smearing of 0.01 eV extrapolated to zero, and a dipole correction. Spin is collinear, with a free moment. Each site and saddle is converged to 0.03 eV/Å on DFT's own forces, and each saddle's DFT curvature along its path is negative or nearly zero, unless a doubt says otherwise. Forces had an SCF tolerance of 1e-6 eV an atom, which is looser than the default. Each energy had the default, and the program's search for lower electronic states.", "rev-vdW-DF2": "Converged in the same way at its own lattice constant (+0.9%), with a cutoff of 420 eV. Its points began at r²SCAN+rVV10's, and it had no search of its own for other sites or paths.", "PBEsol": "Converged in the same way at its own lattice constant (+0.4%), with a cutoff of 420 eV. Its points began at r²SCAN+rVV10's, and it had no search of its own for other sites or paths.", "HSE06+D3(BJ)": "Single points on r²SCAN+rVV10's structures, at 420 eV, with the search for lower electronic states. D3 has its published weights, under which its coefficients can jump along a path, so the barriers are HSE06's without it. Only each route's highest saddle was repeated.", "search": "The learned potential PET-MAD-S v1.6.0, corrected to this case's 37 r²SCAN+rVV10 points, proposed the structures. From 8 unlike places it found 2 sites and traced 2 paths between sites. Exchange with the surface's atoms isn't covered. Every energy here is DFT's, but which sites a saddle joins, and the stability of each point in other directions, rest on that corrected potential.", "left_out": "The energies have no zero-point or thermal part, and no spin–orbit coupling. The cell is neutral, and the surface has no defects but those named."}, "known_errors": ["Against 87 measured barriers on flat faces, mostly of metals, r²SCAN+rVV10's median error is 26% (0.08 eV), more often too high than too low, which misses our mark of 20%. Between cases that share an adatom or a substrate and differ by over 0.1 eV, it has the right order in 169 of 186 pairs, with a mean error of 47% of the mean difference. The measurements have errors too, and those of different laboratories sometimes differ severalfold. Only 9 of them aren't on metals (Ge(001), Si(001), TiO2(110), graphene), and there the median error is 31% (0.09 eV), or 26% in PBEsol.", "Against 26 measured adsorption energies of metal atoms, nearly all on metals, r²SCAN+rVV10's median error is 26% (0.53 eV; always guessing the measured median gives 15%), and it binds too strongly in 21. That misses our mark of 10%.", "A harder search from other starts, begun on another potential, was made for 10 random cases of this sort. It changed 1 of 8 barriers by over 0.03 eV (+0.03 eV), and 1 more had a value in only one of the searches. Rearranged structures are only met by chance, and it met one over 0.1 eV below the usual search's lowest in none of those cases. In one its lowest site was 0.4 eV (15%) higher.", "In 5 random cases on sheets, a wider cell changed barriers by a mean of 0.01 eV (2% of their mean size) and at most 0.02 eV, and adsorption energies by a mean of 0.03 eV (1% of their mean size) and at most 0.08 eV. In 1 case the larger cell gave no barrier."], "meanings": "An adsorption energy is from the clean slab and the free atom, and is negative where the atom binds. A barrier for hopping is the highest saddle on the lowest route that was found from the adatom's lowest site to a copy of it, less that site's energy. A structure counts as rearranged, and not as a site, if an atom of the slab has left its place, or if the adatom lies over 2 Å below where it would touch the slab from above (by covalent radii).", "doubts": ["Some of these results are doubtful; see the notes after them."], "energies_eV": {"barrier for hopping, in the easiest direction": {"r²SCAN+rVV10": 0.292, "rev-vdW-DF2": 0.211, "PBEsol": 0.263, "HSE06": 0.218}, "adsorption energy": {"r²SCAN+rVV10": -0.989, "rev-vdW-DF2": -0.807, "PBEsol": -0.959, "HSE06+D3(BJ)": -0.906}}, "agreement_between_methods": ["The barrier for hopping spans 0.081 eV among these 4 methods, or 33% of their mean size.", "The adsorption energy spans 0.182 eV among these 4 methods, or 20% of their mean size.", "They agree on the sign of each energy that more than one of them gives."], "rates_per_second": {"about": "At 25, 100, 250 and 400 °C, for crossing one copy of that saddle from the site that its barrier counts from, by transition-state theory with no tunnelling or recrossing. Every method takes r²SCAN+rVV10's prefactors, which treat the adatom alone, on a held slab, as a quantum harmonic oscillator. The prefactors haven't been checked against measurements, and an error of 0.1 eV in a barrier changes a rate 49-fold at 25 °C and 5.6-fold at 400 °C.", "hopping, in the easiest direction": {"prefactor": "7.1e12, 6.9e12, 6.8e12, 6.8e12 (from vibrations of 4.8, 6.0 and 6.0 THz at the site, and 4.7 and 5.4 THz across the saddle)", "r²SCAN+rVV10": "8.2e7, 7.9e8, 1.1e10, 4.4e10", "rev-vdW-DF2": "1.9e9, 9.8e9, 6.3e10, 1.8e11", "PBEsol": "2.5e8, 1.9e9, 2.0e10, 7.3e10", "HSE06": "1.5e9, 7.9e9, 5.4e10, 1.6e11", "fastest_over_slowest": "23, 12, 6, 4"}}, "routes_in_r²SCAN+rVV10": {"barrier for hopping, in the easiest direction": "Routes of this height span the whole plane. On the corrected potential one of them has 2 moves, of 2.1 and 2.1 Å, and advances by (-1.8, 3.2) Å."}, "sites_and_saddles_in_r²SCAN+rVV10": {"lowest site": {"place": "the site above a chalcogen of the lower plane", "nearest_neighbours_A": "3 Se at 2.60", "height_over_the_clean_slab's_outermost_atom_A": 1.56, "most_displaced_atom_of_the_slab": "Se, by 0.16 Å", "adatom's_Bader_charge_e": 1.27, "adatom's_Hirshfeld_moment_muB": 0.0, "highest_filled_and_lowest_empty_level_at_the_sampled_k_points_from_the_vacuum_eV": {"r²SCAN+rVV10": [-4.33, -3.99], "HSE06+D3(BJ)": [-4.34, -3.77]}, "atoms_around_the_adatom_A": "Mg 0.00 0.00 0.00; Se -1.89 -1.09 -1.41; Se 0.00 2.18 -1.41; Se 1.89 -1.09 -1.41; Pt 0.00 -2.13 -2.76; Pt -1.85 1.07 -2.76; Pt 1.85 1.07 -2.76; Se 0.00 0.00 -4.08"}, "saddle of the hop": {"energy_over_the_lowest_site_eV": 0.292, "place": "1.0 Å from the site above Pt", "nearest_neighbours_A": "2 Se at 2.66, 1 Pt at 3.33", "height_over_the_clean_slab's_outermost_atom_A": 1.93, "most_displaced_atom_of_the_slab": "Se, by 0.10 Å", "adatom's_Bader_charge_e": 0.95, "adatom's_Hirshfeld_moment_muB": 0.35, "highest_filled_and_lowest_empty_level_at_the_sampled_k_points_from_the_vacuum_eV": {"r²SCAN+rVV10": [-4.28, -4.17], "HSE06+D3(BJ)": [-4.38, -3.96]}, "adatom's_rough_share_of_the_motion_along_the_path": 0.95, "atoms_around_the_adatom_A": "Mg 0.00 0.00 0.00; Se -1.89 0.13 -1.87; Se 1.89 0.13 -1.87; Pt 0.00 -0.94 -3.19; Se 0.00 -3.08 -1.88; Se 0.00 3.33 -1.87"}, "other site 1": {"energy_over_the_lowest_site_eV": 0.1, "place": "the site above Pt", "nearest_neighbours_A": "2 Se at 2.65, 1 Se at 2.66, 1 Pt at 2.93", "height_over_the_clean_slab's_outermost_atom_A": 1.62, "most_displaced_atom_of_the_slab": "Se, by 0.07 Å", "adatom's_Bader_charge_e": 1.2, "adatom's_Hirshfeld_moment_muB": 0.44, "cell's_moment_muB": 1.0, "atoms_around_the_adatom_A": "Mg 0.00 0.00 0.00; Se 1.85 1.07 -1.56; Se -0.01 -2.14 -1.56; Se -1.87 1.08 -1.56; Pt -0.01 0.01 -2.93; Se 3.69 -2.13 -1.61; Se -0.01 4.29 -1.62; Se -3.72 -2.14 -1.62"}}, "clean_surface": {"band_edges_on_a_Γ_centred_3x3_mesh_from_the_vacuum_eV": {"r²SCAN+rVV10": [-5.95, -4.36], "HSE06+D3(BJ)": [-6.08, -4.12]}, "the_same_at_the_k_points_of_the_adatom's_runs,_which_can_miss_the_edges": {"r²SCAN+rVV10": [-5.95, -4.35], "HSE06+D3(BJ)": [-6.08, -4.12]}}, "free_atom": {"moment_muB": {"r²SCAN+rVV10": 0.0, "rev-vdW-DF2": 0.0, "PBEsol": 0.0, "HSE06+D3(BJ)": 0.0}}, "notes_on_the_results": {"doubts": ["In r²SCAN+rVV10 the other site 1 has partly filled or nearly touching levels, so the energy and moment there may depend on the cell and the k-mesh, and no polaron was sought."]}, "run_times": ["r²SCAN+rVV10 scan of a sheet's lattice constant in the DFT code (3 atoms): 21 s on 8 vCPUs (AMD EPYC).", "r²SCAN+rVV10 relaxation of a clean slab (48 atoms): 189 s on 16 vCPUs (AMD EPYC).", "search for sites and paths on the learned potential PET-MAD-S v1.6.0 (49 atoms): 97 s on 8 vCPUs (AMD EPYC).", "r²SCAN+rVV10 single points that steer the search in the DFT code, 6 runs (49 atoms): 10 to 25 s each on one H100.", "search for sites and paths on the learned potential PET-MAD-S v1.6.0, corrected to the DFT points so far, 3 runs (49 atoms): 269 to 355 s each on 8 vCPUs (AMD EPYC, Intel Xeon).", "r²SCAN+rVV10 points that settle a minimum, and its search for lower states, in the DFT code, 2 runs (49 atoms): 66 to 67 s each on one H100.", "r²SCAN+rVV10 points that settle a saddle, and its search for lower states, in the DFT code (49 atoms): 142 s on one H100.", "r²SCAN+rVV10 single point of a clean slab, with the search for lower states, in the DFT code (48 atoms): 529 s on 16 vCPUs (Intel Xeon).", "r²SCAN+rVV10 states of a free atom in the DFT code (1 atoms): 65 s on 8 vCPUs (AMD EPYC).", "r²SCAN+rVV10 single point of a clean slab, for its band edges, in the DFT code (48 atoms): 19 s on 32 vCPUs (Intel Xeon).", "r²SCAN+rVV10 single points for the adatom's vibrations in the DFT code, 2 runs (49 atoms): 19 to 43 s each on one H100.", "rev-vdW-DF2 scan of a sheet's lattice constant in the DFT code (3 atoms): 20 s on 8 vCPUs (AMD EPYC).", "rev-vdW-DF2 relaxation of a clean slab, 2 runs (48 atoms): 35 to 145 s each on 16 vCPUs (Intel Xeon, Intel Xeon Platinum 8488C).", "rev-vdW-DF2 single point of a clean slab, with the search for lower states, in the DFT code (48 atoms): 95 s on 16 vCPUs (Intel Xeon).", "rev-vdW-DF2 states of a free atom in the DFT code (1 atoms): 15 s on 8 vCPUs (AMD EPYC).", "rev-vdW-DF2 points that settle a minimum, and its search for lower states, in the DFT code, 2 runs (49 atoms): 28 to 30 s each on one H100.", "rev-vdW-DF2 points that settle a saddle, and its search for lower states, in the DFT code (49 atoms): 41 s on one H100.", "PBEsol scan of a sheet's lattice constant in the DFT code (3 atoms): 13 s on 8 vCPUs (AMD EPYC).", "PBEsol relaxation of a clean slab, 2 runs (48 atoms): 21 to 378 s each on 16 vCPUs (AMD EPYC, Intel Xeon).", "PBEsol single point of a clean slab, with the search for lower states, in the DFT code (48 atoms): 104 s on 16 vCPUs (Intel Xeon).", "PBEsol states of a free atom in the DFT code (1 atoms): 6 s on 8 vCPUs (AMD EPYC).", "PBEsol points that settle a minimum, and its search for lower states, in the DFT code, 2 runs (49 atoms): 24 to 25 s each on one H100.", "PBEsol points that settle a saddle, and its search for lower states, in the DFT code (49 atoms): 37 s on one H100.", "HSE06+D3(BJ) single point of a clean slab, with the search for lower states, in the DFT code (48 atoms): 36 s on one H100.", "HSE06+D3(BJ) states of a free atom in the DFT code (1 atoms): 37 s on 8 vCPUs (AMD EPYC 9755).", "HSE06+D3(BJ) single point of a clean slab, for its band edges, in the DFT code (48 atoms): 9 s on one H100.", "HSE06+D3(BJ) single points, with the search for lower states, in the DFT code (49 atoms): 77 s on one H100."]}